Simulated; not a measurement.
{"property": "segregation of a dopant, solute or vacancy to a planar fault", "host": "Rh", "host_structure": "fcc", "fault": "coherent twin boundary on (1 1 1)", "guest": "Pd on a site of Rh", "series": ["Guests on sites of Rh at the coherent twin boundary on (1 1 1) in fcc Rh"], "definition": "A segregation energy is that of the cell with the guest at a site, less that with it at the reference, 8.8 Å from the fault's middle. A negative one means that the fault binds the guest.", "method": "r²SCAN in our DFT code, with plane waves and PAW, in a fixed periodic cell of 192 sites, in which the faults lie 18 Å apart and the guest 9.3 Å from its images. The learned potential PET-MAD, which knows no charge, relaxed 15 starts, with the guest or its neighbours pushed off each site. r²SCAN relaxed every atom, from each ideal site, keeping each start's symmetry. The plane waves faded out smoothly about a cutoff of 450 eV, with Gaussian smearing of 0.2 eV, and energies are taken to zero width. It was relaxed on 4×4×1 k-points, and its energy is on 7×7×2. Our DFT code's search for lower electronic states ran on each final structure, on the coarser mesh, and included magnetic ones. PBEsol and RPBE repeated the main sites as single points on r²SCAN's structures, at 360 and 360 eV. The structures were scaled by 0.995 for PBEsol and 1.014 for RPBE, which brings the pure host to that functional's own volume. There is no spin–orbit coupling, and no vibration or temperature. Neighbours are listed out to 3.28 Å, or to 1.22 times the nearest one's distance if that is more.", "known_errors": "No segregation energy has been checked directly. The changes that they imply in an intrinsic fault's energy missed their check against four measured alloys of Cu and Ag, with 5 to 10% of solute: all fell, as measured, but the median error was 75% (8 mJ/m²), and the three of Cu fell too far. Wider or longer cells, or denser k-meshes, moved the energies of ten substitutional solutes in nonmagnetic elemental metals by 0.005 eV (5%) on average, and at most by 0.02. Larger cells weren't tried in compounds. A search with three times the starts and no symmetry changed one of 13 cases drawn at random, none of them an interstitial, by over 0.01 eV. That was Ni in TiN, by 0.06, which can leave its site in several directions. A metal's expansion is an estimate, corrected by the finer mesh's stress and a guessed stiffness, and can differ by 0.05 Å from its relaxed structure's.", "segregation_energy_on_the_site_nearest_the_fault's_middle_eV": {"r2SCAN": -0.02, "PBEsol": -0.016, "RPBE": -0.017}, "agreement": "The methods agree on the sign. They span 0.004, or 23% of their mean size.", "sites": [{"height_ang": 0.0, "segregation_energy_eV": {"r2SCAN": -0.02, "PBEsol": -0.016, "RPBE": -0.017}, "r2SCAN": {"without_the_guest": {"stacking": "hexagonal", "neighbours_ang": "6 Rh at 2.688, 6 Rh at 2.693", "bader_charge_e": -0.01}, "neighbours_ang": "6 Rh at 2.705, 6 Rh at 2.716", "move_off_the_site_ang": 0.0, "bader_charge_e": -0.1, "segregation_on_the_coarser_mesh_eV": -0.016}}, {"height_ang": -2.2, "segregation_energy_eV": {"r2SCAN": 0.006, "PBEsol": 0.007, "RPBE": 0.005}, "r2SCAN": {"without_the_guest": {"stacking": "cubic", "neighbours_ang": "3 Rh at 2.682, 6 Rh at 2.688, 3 Rh at 2.693", "bader_charge_e": 0.01}, "neighbours_ang": "9 Rh at 2.704, 3 Rh at 2.716", "move_off_the_site_ang": 0.01, "bader_charge_e": -0.08, "segregation_on_the_coarser_mesh_eV": 0.008}}, {"height_ang": -4.39, "segregation_energy_eV": {"r2SCAN": 0.026}, "r2SCAN": {"without_the_guest": {"stacking": "cubic", "neighbours_ang": "3 Rh at 2.682, 9 Rh at 2.688", "bader_charge_e": 0.0}, "neighbours_ang": "12 Rh at 2.707", "move_off_the_site_ang": 0.0, "bader_charge_e": -0.08, "segregation_on_the_coarser_mesh_eV": 0.026}}, {"height_ang": -6.58, "segregation_energy_eV": {"r2SCAN": 0.004}, "r2SCAN": {"without_the_guest": {"stacking": "cubic", "neighbours_ang": "12 Rh at 2.688", "bader_charge_e": 0.0}, "neighbours_ang": "6 Rh at 2.706, 6 Rh at 2.712", "move_off_the_site_ang": 0.0, "bader_charge_e": -0.09, "segregation_on_the_coarser_mesh_eV": 0.003}}, {"height_ang": -8.78, "role": "the reference", "stands_at_eV": 0.0, "r2SCAN": {"without_the_guest": {"stacking": "cubic", "neighbours_ang": "12 Rh at 2.688", "bader_charge_e": 0.0}, "neighbours_ang": "6 Rh at 2.706, 6 Rh at 2.711", "move_off_the_site_ang": 0.0, "bader_charge_e": -0.09}}], "change_in_the_fault's_energy_for_each_percent_of_those_sites_mJ_per_m2": {"about": "It's an estimate for dilute guests spread at random, with no segregation. One part sums the energies on the 5 atomic planes of Rh nearest the fault, and is uncertain by about 0.6, from the reference alone. The other is from the fault's own stress, as each per cent changes the lattice by +0.027%, taken as alike along all axes.", "r2SCAN": 0.9, "its_parts": {"from_the_sites": 1.1, "from_the_lattice": -0.2}}, "relaxation_volume_at_the_reference_from_the_cell's_pressure_r2SCAN_ang3": 1.1, "clean_fault_r2SCAN": {"energy_mJ_per_m2": 118, "expansion_along_the_normal_ang": 0.0, "volume_for_each_site_ang3": 13.73}, "perfect_crystal_r2SCAN": {"space_group": "Fm-3m (225)", "unstrained_cell_to_which_the_indices_refer": {"a_ang": 3.801, "b_ang": 3.801, "c_ang": 3.801, "alpha": 90.0, "beta": 90.0, "gamma": 90.0}, "bulk_modulus_at_fixed_shape_and_sites_GPa": 281}, "structures_r2SCAN": {"about": "The atoms are those nearest the guest, in Å from it, with z along the fault's normal.", "cell_ang": [[8.063, -4.655, 0.0], [0.0, 9.311, 0.0], [0.0, 0.0, 35.118]], "at_a_height_of_0.0_ang": ["Pd 0.000 0.000 0.000", "Rh 1.352 2.343 0.000", "Rh 2.705 0.000 0.000", "Rh -1.353 -2.343 0.000", "Rh 1.353 -2.343 0.000", "Rh -2.705 0.000 0.000", "Rh -1.352 2.343 0.000", "Rh -1.355 0.782 -2.221", "Rh -1.355 0.782 2.221", "Rh 0.000 -1.564 -2.221", "Rh 0.000 -1.564 2.221", "Rh 1.355 0.782 -2.221", "Rh 1.355 0.782 2.221", "Rh -2.682 -1.549 -2.199", "Rh -2.682 -1.549 2.199", "Rh 2.682 -1.549 -2.199", "Rh 2.682 -1.549 2.199", "Rh 0.000 3.097 -2.199", "Rh 0.000 3.097 2.199", "Rh -4.031 -2.327 0.000", "Rh 0.000 4.654 0.000", "Rh 4.031 -2.327 0.000", "Rh -1.344 -0.776 -4.393", "Rh -1.344 -0.776 4.393", "Rh 0.000 1.552 -4.393", "Rh 0.000 1.552 4.393", "Rh 1.344 -0.776 -4.393", "Rh 1.344 -0.776 4.393", "Rh -2.690 3.104 -2.204", "Rh -2.690 3.104 2.204"], "at_the_reference": ["Pd 0.000 0.000 0.000", "Rh 1.353 2.343 0.000", "Rh 2.706 0.000 0.000", "Rh -1.353 -2.343 0.000", "Rh 1.353 -2.343 0.000", "Rh -2.706 0.000 0.000", "Rh -1.353 2.343 0.000", "Rh 1.354 0.782 -2.215", "Rh -1.354 -0.782 2.215", "Rh 1.354 -0.782 2.215", "Rh 0.000 -1.564 -2.215", "Rh 0.000 1.564 2.215", "Rh -1.354 0.782 -2.215", "Rh 2.683 1.549 2.194", "Rh -2.683 -1.549 -2.194", "Rh 0.000 -3.098 2.194", "Rh 2.683 -1.549 -2.194", "Rh -2.683 1.549 2.194", "Rh 0.000 3.098 -2.194", "Rh 4.032 2.328 0.000", "Rh 0.000 4.655 0.000", "Rh 4.032 -2.328 0.000", "Rh 2.690 -3.104 2.199", "Rh 1.343 -3.882 -2.199", "Rh -1.343 3.882 2.199", "Rh -2.690 3.104 -2.199", "Rh 1.345 0.776 4.398", "Rh -1.345 -0.776 -4.398", "Rh 0.000 -1.553 4.398", "Rh 1.345 -0.776 -4.398"]}, "notes_on_the_results": {"doubts": ["r²SCAN in VASP gave no result, as its run crashed, or ran out of time or memory."]}, "run_times": ["r²SCAN relaxation of the perfect crystal, in our DFT code (1 atoms): 13 s on 8 vCPUs (AMD EPYC).", "r²SCAN relaxation of a fault, with single points of it and of the perfect crystal, in our DFT code (16 atoms): 461 s on 16 vCPUs (AMD EPYC).", "a search of a guest's sites and forms on the learned potential PET-MAD (192 atoms): 76 s on 16 vCPUs (Intel Xeon).", "r²SCAN runs of the wide cell without a guest, in our DFT code, 2 runs (192 atoms): 313 to 958 s each on 16 vCPUs (AMD EPYC, Intel Xeon).", "r²SCAN relaxation and single point of a guest at one site, in our DFT code, 5 runs (192 atoms): 2,077 to 6,013 s each on 32 vCPUs (AMD EPYC, Intel Xeon).", "PBEsol search for the perfect crystal's volume, in our DFT code (1 atoms): 7 s on 8 vCPUs (AMD EPYC).", "PBEsol single points on r²SCAN's structures, in our DFT code, 3 runs (192 atoms): 1,530 to 3,315 s each on 16 vCPUs (AMD EPYC 9755, Intel Xeon Platinum 8488C).", "RPBE search for the perfect crystal's volume, in our DFT code (1 atoms): 8 s on 8 vCPUs (AMD EPYC).", "RPBE single points on r²SCAN's structures, in our DFT code, 3 runs (192 atoms): 1,725 to 3,238 s each on 16 vCPUs (AMD EPYC 9755, Intel Xeon 6975P-C, Intel Xeon Platinum 8488C)."]}